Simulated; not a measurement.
{"property": "charge levels of a point defect", "host": "zinc-blende GaP", "formula": "GaP", "space_group": "F-43m", "defect": "Cd on a site of Ga", "symbol": "Cd_Ga", "method": "The defects' values and the gaps are calculated by DFT, and not measured. The main ones are the hybrid HSE06's, with r²SCAN's beside them where those were obtained. The program is the DFT code, a plane-wave PAW code, at 420 eV, with one mean-value k-point in each supercell. In every functional the cell is held at r²SCAN's lattice, and the host's sites and the distances between them are r²SCAN's. At each charge r²SCAN relaxed many starts in the small cell (sites, bonds made or broken, spins and random moves), and the best of those in the main cell. HSE06 then relaxed the best few at the charges that might be stable, with further starts where a carrier might settle on one atom. In the main cell the lowest states' energies add r²SCAN's change from that k-point to a 2×2×2 mesh. Charged cells have Kumagai and Oba's correction (Phys. Rev. B 89, 195205), by our own code, with the static permittivity. Band edges are the perfect crystal's in the same functional, a hybrid's from a coarse mesh plus r²SCAN's change to a fine one, and they aren't shifted to the measured gap. As a check of the size, r²SCAN's lowest structures were relaxed again in the large cell. There is no spin–orbit coupling, dispersion term or vibrational energy. Each run's spin is collinear and fixed. Open shells with no net spin were tried only on dangling bonds in a covalent crystal, or where some moments had turned over by themselves. Holes on separate anions were mostly tried only with parallel spins, so their net spin is undecided.", "known_error": "Against 60 measured levels of pairs, most of them in Si and none a deep one in an oxide, this method's HSE06 missed by 0.09 eV on average and by at most 0.42, so close levels or spins may be in the wrong order, and 14 of the 60 came out metastable or at or beyond a band's edge. Against 18 measured binding energies HSE06 missed by 0.21 eV on average and by at most 0.74, nearly always binding too strongly. Other functionals' values weren't checked against measurements. Levels in wide-gap oxides and nitrides are probably less sure, since they move with the share of exact exchange. The large cell moved about 95% of r²SCAN's levels and bindings by 0.09 eV or less, though it tends to move a layered host's further. Searching 61 defects again, with three times the random moves, found a lower state in HSE06 for 5 of them, by 0.2 to 0.5 eV, and at 7 of 183 stable charges.", "definitions": "Each charge has the lowest sites, shape and spin that were found for it, so a level may join states on unlike sites. Levels are thermodynamic. Stable charges, structures and unlabelled values are HSE06's. A level at or just beyond an edge is of a localised state, and may lie inside the real gap, above all where HSE06's is too narrow. Another functional's values are for the same charges, from its own valence band, and may lie outside its own gap. They're left out where no such state was obtained in it, or its lowest isn't counted. A state isn't counted if a carrier has over 30% of its weight spread on the far half of the atoms, so shallow, hydrogen-like levels are missing, and such a donor or acceptor shows as charged across the gap. Nor is one in which the host breaks down at an extreme charge, by joining its anions with more holes than the parts bring or by further atoms leaving their sites, though most that have a milder charge's shape do count, as do most pairs with v_O at +2. Such states weren't searched in full. A state's energy is its cell's less the perfect cell's, with its electrons exchanged at the valence band's top and no reservoir for its atoms. Its nearest atoms are in Å from its middle. An atom's moment is the spin in its share of the cell, which can be a neighbour's dangling bond's. A small v is a vacancy.", "notes_with_values_in_HSE06_unless_they_name_another_method": [], "band_gap_eV": {"HSE06": 2.24, "r2SCAN": 1.84}, "stable_charges_in_HSE06": [-1], "charge_transition_levels": [], "states": [{"method": "HSE06", "charge": -1, "stable_for_fermi_levels_eV": [0.0, 2.24], "net_spin_μB": 0, "structure": "One Cd lies on a 4-fold site of Ga, with 4 P at 2.49 Å.", "energy_eV": {"HSE06": -4472.45}, "of_which_Kumagai_Oba_correction_eV": 0.078, "nearest_atoms": ["Cd 0.00 0.00 0.00", "P -1.44 1.44 -1.44", "P 1.44 1.44 1.44", "P 1.44 -1.44 -1.44", "P -1.44 -1.44 1.44"]}], "search": {"charges_tried": [-3, -2, -1, 0, 1], "r2SCAN_relaxations_in_the_small_cell": 214, "r2SCAN_relaxations_in_the_main_cell": 7, "HSE06_relaxations": 1}, "host_crystal": {"lattice": "relaxed in r²SCAN", "primitive_cell_Å": ["2.7255 -2.7255 0.0000", "-2.7255 0.0000 -2.7255", "2.7255 2.7255 0.0000"], "atoms_Å": ["Ga 0.0000 0.0000 0.0000", "P 1.3628 -1.3628 -1.3627"], "static_permittivity_in_r2SCAN_xx_yy_zz": [11.4, 11.4, 11.4], "supercells": {"small": {"atoms": 64, "nearest_image_Å": 10.9}, "main": {"atoms": 216, "nearest_image_Å": 16.4, "matrix": [[-3, -6, -3], [-3, 0, 3], [-3, 0, -3]], "k_point": [0.23, -0.23, -0.25]}, "large": {"atoms": 512, "nearest_image_Å": 21.8}}}, "run_times": ["search of many r²SCAN relaxations, four at a time, in the small cell, 5 runs (64 atoms): 437 to 1,478 s each on 16 vCPUs (AMD EPYC).", "r²SCAN relaxation, in the main cell, 8 runs: 4 to 8 s each on one H100.", "HSE06 band edges, in the primitive cell (2 atoms): 6 s on 32 vCPUs (AMD EPYC).", "r²SCAN band edges, in the primitive cell, 2 runs (2 atoms): 5 to 24 s each on 32 vCPUs (AMD EPYC).", "HSE06 relaxation, in the main cell, 2 runs: 10 to 11 s each on one H100.", "r²SCAN single point, in the main cell on 2×2×2 k-points, 3 runs: 7 to 8 s each on one H100.", "r²SCAN single point, in the main cell: 4 s on one H100.", "r²SCAN relaxation, in the large cell, 2 runs: 11 to 14 s each on one H100."]}